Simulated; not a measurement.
{"formula": "Ag3Pb4F12", "space_group": "Im-3", "property": "band gap", "method": {"name": "HSE06, without phonons or spin–orbit coupling", "program": "dft", "known_error": "In our tests HSE06 and r²SCAN disagreed on which magnets are half-metals, as on Co₂MnSi and Co₂FeSi, and we have no test of one spin's gap against measurement."}, "notes": ["HSE06 exaggerates a metal's splitting of the spins, and can make a half-metal of one that really has no such gap, or no moments.", "The calculation keeps the crystal's symmetry, so it could miss a gap that needs orbitals or charges to order, or atoms to pair.", "The remaining notes are on the crystal's structure and ground state.", "Without a U, r²SCAN can turn an insulating oxide or halide with moments into a metal.", "r²SCAN can give a metal moments that are too large, or that the real one lacks, and can choose the wrong order."], "caution": "The crystal's structure or ground state is in some doubt; see the notes after the results.", "structure": {"cell": {"a": 9.016}, "sites": [["Ag", "6b", 0, 0.5, 0.5], ["Pb", "8c", 0.25, 0.25, 0.25], ["F", "24g", 0, 0.1806, 0.3263]], "relaxed_in": "r²SCAN", "starting_structure": "a calculated one from the Alexandria database"}, "values": {"band_gap_eV": 0.0, "gap_of_one_spin_eV": 4.35, "sizes_of_the_largest_moments_within_atomic_spheres_μB": {"Ag": 0.18}}, "ground_state": {"method": "r²SCAN", "program": "dft", "energy_above_hull_meV_per_atom": 86, "band_gap_eV": 0.0, "band_gap_with_spin_orbit_eV": 0.0, "magnetic_order": "ferromagnetic", "kind_of_order_is_decided_in_this_method": false}, "notes_on_the_results": {"notes": ["It is a half-metal in HSE06: the majority spin has a gap of 4.35 eV, with the Fermi level about 0.3 eV above the gap's lower edge.", "In r²SCAN it is a half-metal too.", "The remaining notes are on the crystal's structure and ground state.", "The magnetic order is undecided, since the lowest states are too close to rank with confidence."]}, "run_times": {"this_property": ["HSE06 single point with band energies (19 atoms, 4×4×4 k-mesh, bands at 2 k-points, spin-polarised): 65 s on 16 vCPUs (AMD EPYC).", "PBEsol+U single point (19 atoms, 2×2×2 k-mesh, spin-polarised): 11 s on 4 vCPUs (Intel Xeon).", "HSE06 single point (19 atoms, 4×4×4 k-mesh, spin-polarised): 87 s on 16 vCPUs (Intel Xeon).", "Together these used 41 vCPU-minutes."]}}